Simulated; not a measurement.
{"formula": "LaMg3In4", "space_group": "P4/mmm", "property": "Bader charges", "method": {"name": "r²SCAN, with Bader's analysis of the density", "program": "our DFT code", "known_error": "In our tests on over 100 crystals, our DFT code's and VASP's mean charges of an element differed by 0.01 e in the median, and by about 0.3 e at most, in perchlorates, where our DFT code's match a calculation with all the electrons."}, "notes": ["Sites are numbered by element in the order of the structure's list, and are given only where an element's atoms differ by 0.05 e or more.", "A Bader charge is not an oxidation state: in a salt it's usually smaller, and in an alloy it also counts how the atoms share the space.", "Our own script averages the atoms' charges, and gives any maximum of the density on a bond between two like atoms of a non-metal or metalloid to those atoms.", "Electrons between the atoms, as in an electride, count as an atom's unless the density has a maximum there."], "structure": {"cell": {"a": 4.86, "c": 8.385}, "sites": [["La", "1a", 0, 0, 0], ["Mg", "1b", 0, 0, 0.5], ["Mg", "1c", 0.5, 0.5, 0], ["Mg", "1d", 0.5, 0.5, 0.5], ["In", "4i", 0, 0.5, 0.272]], "relaxed_in": "r²SCAN", "starting_structure": "a calculated one from the Alexandria database"}, "values": {"mean_charges_e": {"La": 1.13, "Mg": 1.31, "In": -1.27}, "charges_of_unlike_sites_e": {"Mg1": 1.51, "Mg2": 1.02, "Mg3": 1.41}, "mean_basin_volumes_Å3": {"La": 25.2, "Mg": 9.4, "In": 36.2}}, "ground_state": {"method": "r²SCAN", "program": "our DFT code", "energy_above_hull_meV_per_atom": 51, "magnetic_order": "none"}, "run_times": {"this_property": ["Our DFT code, r²SCAN single point with Bader charges (8 atoms, 400 k-points): 20 s on 4 vCPUs (AMD EPYC)."]}}